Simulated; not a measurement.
{"formula": "CuPdSbS3", "space_group": "P2_12_12_1", "property": "Mössbauer parameters", "of": {"nucleus": "121Sb"}, "method": {"name": "r²SCAN", "program": "dft", "known_error": "In our tests its isomer shifts missed 16 measured ones by 0.5 mm/s on average, and its quadrupole couplings missed 83 measured ones of various elements, three of them Sb's, by 10% in the median."}, "notes": ["The parameters are for atoms at rest. Velocities are for the γ ray of 37.13 keV. The coupling is eQVzz, for the ground level's tabulated quadrupole moment Q of −543 mb (Stone, IAEA, INDC(NDS)-0833, 2021).", "The isomer shift is against InSb, from the density at the nucleus by a straight line that is fitted to the measured shifts of 16 sites. In our tests that line put InSb itself at +0.47 mm/s, and not at zero. How well it ranks similar crystals hasn't been tested.", "Spin–orbit coupling is left out, which can move the gradients at and beside Sb. In our tests it moved some heavy elements' by next to nothing, and Bi's in Bi₂Se₃ by over half.", "The remaining notes are on the crystal's structure and ground state.", "r²SCAN puts Cu's and Ag's filled d levels too high, so such a compound's gap is typically 0.6 to 1.1 eV too narrow, and can close."], "structure": {"cell": {"a": 5.013, "b": 7.557, "c": 12.714}, "sites": [["Cu", "4a", 0.0266, 0.1184, 0.4361], ["Pd", "4a", 0.0059, 0.6303, 0.7508], ["Sb", "4a", 0.0417, 0.1241, 0.1278], ["S", "4a", 0.2203, 0.1284, 0.9134], ["S", "4a", 0.2284, 0.6295, 0.9161], ["S", "4a", 0.2491, 0.379, 0.7054]], "relaxed_in": "r²SCAN", "starting_structure": "a calculated one from the Open Quantum Materials Database"}, "values": {"sites": {"Sb": {"isomer_shift_mm_per_s": -4.94, "quadrupole_coupling_mm_per_s": 10.41, "Vzz_1e21_V_per_m2": -23.8, "asymmetry": 0.34, "Vzz_axis": "along a"}}}, "ground_state": {"method": "r²SCAN", "program": "dft", "energy_above_hull_meV_per_atom": 0, "magnetic_order": "none"}, "notes_on_the_results": {"notes": ["By Löwdin's projections, Sb's valence shell holds 1.83 s and 2.47 p electrons, of which the p orbital along the axis of Vzz holds 0.97 electrons, and the two across it 0.75 each on average. These counts move charge from anions to cations, so they compare only between sites with like neighbours, and to about 0.03 electron. In our tests such counts followed large changes of a gradient, but not always those of about 10%. In a few test crystals an s electron was worth about −19 mm/s of shift, and a p electron +1."]}, "run_times": {"this_property": ["r²SCAN single point with electric field gradients (24 atoms, 96 k-points): 23 s on 16 vCPUs (AMD EPYC).", "r²SCAN single point (24 atoms, 96 k-points): 38 s on 16 vCPUs (AMD EPYC).", "Together these used 16 vCPU-minutes."]}}